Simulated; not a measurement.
{"formula": "Os2Si3", "space_group": "Pbcn", "property": "relaxed structure and ground state", "method": {"name": "vdW-DF2", "program": "VASP 6.6.1", "in_general": "The crystal is relaxed with density functional theory in VASP, a plane-wave PAW code, using vdW-DF2, a nonlocal van der Waals functional, with spin. DFT starts from a learned potential's guess (PET-MAD or PET-OMat) where that lies near the starting structure, and from the starting structure too where the guess goes far. A few collinear magnetic orders are tried wherever a moment survives, and the relaxation keeps the starting symmetry unless such an order lowers it. All this is at 0 K, for perfectly ordered crystals, without zero-point energy, spin–orbit coupling or a Hubbard U. VASP gives the energies, forces and stresses, and our own optimiser moves the atoms and the cell, with the stress corrected for the finite cutoff."}, "structure": {"cell": {"a": 11.547, "b": 9.185, "c": 5.765}, "sites": [["Os", "4c", 0, 0.0353, 0.25], ["Os", "4c", 0, 0.5768, 0.25], ["Os", "8d", 0.2436, 0.1869, 0.2437], ["Si", "8d", 0.0748, 0.2048, 0.9455], ["Si", "8d", 0.1305, 0.3945, 0.4026], ["Si", "8d", 0.1816, 0.0643, 0.5966]], "relaxed_in": "vdW-DF2", "starting_structure": "a calculated one from the Materials Project", "before_relaxation": {"space_group": "Pbcn", "cell": {"a": 11.195, "b": 8.966, "c": 5.598}, "sites": [["Os", "4c", 0, 0.0371, 0.25], ["Os", "4c", 0, 0.577, 0.25], ["Os", "8d", 0.2448, 0.1872, 0.2374], ["Si", "8d", 0.0745, 0.2043, 0.9418], ["Si", "8d", 0.1312, 0.3951, 0.397], ["Si", "8d", 0.1809, 0.0633, 0.5894]]}}, "values": {"volume_Å3_per_atom": 15.29, "density_g_per_cm3": 10.1, "formation_energy_eV_per_atom": -0.153, "band_gap_eV": 0.8, "least_direct_gap_eV": 0.82, "magnetic_order": "none"}, "notes_on_the_results": {"notes": ["Relaxed Os₂Si₃: space group Pbcn, 40 atoms in the primitive cell, 15.29 Å³ per atom, 10.10 g/cm³", "Neighbours: Os1 has 8 Si at 2.45 to 2.91 Å and 4 Os (2 at 2.95 and 2 at 3.14 Å). Os2 has 6 Si (2 at 2.42, 2 at 2.46 and 2 at 2.52 Å) and 4 Os (2 at 3.13 and 2 at 3.21 Å). Os3 has 7 Si at 2.43 to 2.60 Å and 4 Os (2 at 3.11, 1 at 3.13 and 1 at 3.14 Å). Si1 has 5 Os at 2.46 to 2.62 Å and 3 Si (1 at 2.69, 1 at 2.84 and 1 at 2.90 Å). Si2 has 4 Os at 2.42 to 2.56 Å and 2 Si at 2.82 and 2.90 Å. Si3 has 5 Os (4 at 2.43 to 2.59 and 1 at 2.91 Å) and 4 Si (1 at 2.69, 1 at 2.82 and 2 at 2.90 Å).", "Formation energy: −0.153 eV per atom, from hcp Os (space group P6_3/mmc) and Si (space group Fd-3m).", "Magnetism: no moments survive from a start with parallel spins.", "Band gap (vdW-DF2): 0.80 eV, indirect, from a point near k = (0, 0, 0.37) to Γ. The least direct gap is 0.82 eV, at Γ. Here k is in the reciprocal axes of the conventional cell."]}, "run_times": {"this_calculation": ["The learned potential PET-MAD, first guess at the structure, which DFT may not use (40 atoms): 28 s on 4 vCPUs (AMD EPYC).", "VASP, vdW-DF2 single point, 3 runs (40 atoms): from 3.5 min (8 k-points, spin-polarised, light settings) to 4.9 min (32 k-points) on 32 vCPUs, summing to 12 min.", "The learned potential PET-OMat, finite-difference Hessian to precondition DFT's relaxation (40 atoms): 12 s on 4 vCPUs (Intel Xeon).", "VASP, vdW-DF2 relaxation (40 atoms, 16 k-points, 5 steps): 9.4 min on 32 vCPUs (Intel Xeon).", "VASP, vdW-DF2 single point with band energies (40 atoms, 36 k-points, bands at 91 k-points): 13 min on 32 vCPUs (AMD EPYC).", "Together these used 19 vCPU-hours."]}}